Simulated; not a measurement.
{"formula": "AlN", "space_group": "P6_3mc", "property": "a dopant's or impurity's charge states, levels and formation energy", "of": {"defect": "Cr on Al's site"}, "series": ["Guests on Al's site in AlN (P6_3mc)", "Cr on Al's site in different crystals"], "results": {"r²SCAN": {"method": {"name": "r²SCAN supercell at one k-point, searched from several starting structures in PBEsol, corrected for its size, and set against HSE06's band edges, with the energies of the states that are stable or nearly so from a larger supercell of 156 atoms", "program": "VASP 6.6.1 for the supercells and the alignment of the band edges, and our DFT code for the host's permittivities, gap in HSE06 and competing phases, with our own scripts for the search, the relaxations and the size correction", "known_error": "As it's run here, against 45 measured levels of 3d metals on a site (19 in Si or Ge), this method was 0.21 eV off on average, or 17% of the gap (101% at worst), and mostly too high, where guessing mid-gap is 24% off. Any that it didn't find in the gap (8) count as at its edge. That missed our pass mark, since it often mistook the change from one guest to another. As it's run here, 30 levels of 3d metals were 0.19 eV from measured ones on average, or 22% of their mean depth, and mostly too high. Any that it didn't find in the gap (1) count as at its edge. The tests of the method as it's run here weren't blind: the calculation, and our rules for which values count, were refined after results on those cases had been seen, though nothing was fitted to them. With earlier builds and no larger supercell, a blind test passed our mark on 28 levels of Ti to Cu, nearly all in tetrahedral semiconductors, whose depths were 0.18 eV from measured ones on average (21% of the mean depth), though both in gaps of over 3.5 eV were 0.8 eV too high. Formation energies were checked only for 8 interstitial 3d metals in Si, and were 0.43 eV (16%) from measured ones on average, and mostly too low.", "formation_energies": "They are VASP's, all lowered by 0.07 eV, which is our DFT code's difference from it on single points at a charge of +1, each with its own elements. That is because VASP's PAW files here are lighter."}, "values": {"host_band_gap_in_HSE06_eV": 5.6, "stable_charges": [3, 2, 1, 0, -1, -2], "transition_levels": [{"charges": "+3/+2", "above_valence_band_eV": 0.18, "below_conduction_band_eV": 5.41}, {"charges": "+2/+1", "above_valence_band_eV": 0.63, "below_conduction_band_eV": 4.97}, {"charges": "+1/0", "above_valence_band_eV": 2.87, "below_conduction_band_eV": 2.72}, {"charges": "0/-1", "above_valence_band_eV": 3.91, "below_conduction_band_eV": 1.68}, {"charges": "-1/-2", "above_valence_band_eV": 5.11, "below_conduction_band_eV": 0.49}], "formation_energy_with_fermi_level_at_valence_band_top_eV": {"+3": -1.91, "+2": -1.72, "+1": -1.1, "0": 1.78, "-1": 5.69, "-2": 10.8}, "formation_energy_with_fermi_level_in_mid_gap_eV": 1.7, "growth_for_these_energies": {"favours_the_defect": "most", "chemical_potentials_from_elements_at_0_K_eV": {"Cr": -0.72, "Al": -2.23}, "in_equilibrium_with": ["solid CrN from the Materials Project"]}, "unpaired_electrons": {"+3": 0, "+2": 1, "+1": 2, "0": 3, "-1": 4, "-2": 5}, "capture_of_a_carrier": {"charge_before": 0, "captures": "hole", "zero_phonon_line_eV": 2.87, "relaxation_energy_eV": 0.75, "mean_phonon_energy_meV": 82, "huang_rhys_factor": 9.2, "classical_barrier_to_nonradiative_capture_eV": 1.49, "emission_peak_if_radiative_eV": 2.12, "emission_width_at_300_K_eV": 0.61}}, "bader_charges": {"method": "Bader's partition of r²SCAN's density in our DFT code, on VASP's structures and spins, in units of e. They are usually much smaller than formal charges.", "by_the_cell's_charge": {"+3": {"guest": 1.92, "atom_that_it_replaces": 2.5, "nearest_neighbours": [{"element": "N", "count": 4, "mean_charge": -1.83, "in_the_perfect_crystal": -2.5}]}, "+2": {"guest": 1.85, "atom_that_it_replaces": 2.5, "nearest_neighbours": [{"element": "N", "count": 4, "mean_charge": -1.98, "in_the_perfect_crystal": -2.5}]}, "+1": {"guest": 1.75, "atom_that_it_replaces": 2.5, "nearest_neighbours": [{"element": "N", "count": 4, "mean_charge": -2.13, "in_the_perfect_crystal": -2.5}]}, "0": {"guest": 1.59, "atom_that_it_replaces": 2.5, "nearest_neighbours": [{"element": "N", "count": 4, "mean_charge": -2.28, "in_the_perfect_crystal": -2.5}]}, "−1": {"guest": 1.28, "atom_that_it_replaces": 2.5, "nearest_neighbours": [{"element": "N", "count": 4, "mean_charge": -2.38, "in_the_perfect_crystal": -2.5}]}, "−2": {"guest": 0.86, "atom_that_it_replaces": 2.5, "nearest_neighbours": [{"element": "N", "count": 4, "mean_charge": -2.45, "in_the_perfect_crystal": -2.5}]}}}, "second_code": {"method": "Our DFT code repeated the stable states in r²SCAN as single points on VASP's structures and spins, with its own PAW files and its own energies of the elements. It then searched each for a lower electronic state, with the spin free and the atoms held. The structures, the band edges, any change in a larger supercell and any hydrogen-like estimate are taken from the first calculation, so those aren't checked.", "levels_above_valence_band": {"(+3/+2)": {"VASP_eV": 0.18, "dft_eV": 0.19, "difference_as_percent_of_the_gap": 0.2}, "(+2/+1)": {"VASP_eV": 0.63, "dft_eV": 0.64, "difference_as_percent_of_the_gap": 0.2}, "(+1/0)": {"VASP_eV": 2.87, "dft_eV": 2.88, "difference_as_percent_of_the_gap": 0.1}, "(0/−1)": {"VASP_eV": 3.91, "dft_eV": 3.92, "difference_as_percent_of_the_gap": 0.1}, "(−1/−2)": {"VASP_eV": 5.11, "dft_eV": 5.12, "difference_as_percent_of_the_gap": 0.2}}, "formation_energy_from_the_elements_in_mid_gap": {"VASP_eV": 3.28, "dft_eV": 3.21, "difference_as_percent": -2.1}, "search_by_charge": {"+3": "It found no state more than 0.05 eV lower.", "+2": "It found no state more than 0.05 eV lower.", "+1": "It found no state more than 0.05 eV lower.", "0": "It found no state more than 0.05 eV lower.", "−1": "It found no state more than 0.05 eV lower.", "−2": "It found no state more than 0.05 eV lower."}}, "g0w0": {"method": "Our DFT code ran G₀W₀ from r²SCAN, without spin–orbit coupling, on the host's own cell, with a k-mesh of 5×5×3, and on the defect's closed shells, with the supercell's 64 sites and one k-point. A closed shell's quasiparticle gives the level with the atoms held, and our own code corrects that for the cell's size, taking its charge as a point. VASP's energy of the relaxation that follows is added where an electron leaves, and subtracted where one arrives. A level that takes several electrons at once is the mean of its steps. These levels weren't converged in the cell's size or checked against measurements, and a d or f level can depend strongly on the functional from which G₀W₀ starts.", "host's_gap_eV": 6.4, "levels": {"(+3/+2)": {"r²SCAN's_level_as_percent_of_HSE06's_gap": 3, "G₀W₀'s_level_above_its_valence_band_eV": 0.35, "as_percent_of_its_gap": 6, "steps": [{"from_charge": 3, "to_charge": 2, "G₀W₀'s_level_with_the_atoms_held_eV": 0.78, "r²SCAN's_relaxation_energy_eV": 0.55, "change_in_a_larger_supercell_eV": 0.12}]}}}}, "HSE06": {"method": {"name": "HSE06 supercell at one k-point, with the atoms relaxed from where r²SCAN left them after a search in PBEsol, and corrected for its size, with r²SCAN's changes of energy in a larger supercell of 156 atoms", "program": "Our DFT code, after the semilocal runs in VASP 6.6.1, with our own scripts for the search, the relaxations and the size correction", "known_error": "As it's run here, against 45 measured levels of 3d metals on a site (19 in Si or Ge), this method was 0.18 eV off on average, or 16% of the gap (101% at worst), where guessing mid-gap is 24% off. Any that it didn't find in the gap (7) count as at its edge. That missed our pass mark, since it often mistook the change from one guest to another. As it's run here, 30 levels of 3d metals were 0.18 eV from measured ones on average, or 21% of their mean depth. Any that it didn't find in the gap (5) count as at its edge. The tests of the method as it's run here weren't blind: the calculation, and our rules for which values count, were refined after results on those cases had been seen, though nothing was fitted to them."}, "values": {"host_band_gap_eV": 5.6, "stable_charges": [2, 1, 0, -1, -2], "transition_levels": [{"charges": "+2/+1", "above_valence_band_eV": 0.14, "below_conduction_band_eV": 5.46}, {"charges": "+1/0", "above_valence_band_eV": 2.49, "below_conduction_band_eV": 3.11}, {"charges": "0/-1", "above_valence_band_eV": 3.57, "below_conduction_band_eV": 2.02}, {"charges": "-1/-2", "above_valence_band_eV": 5.09, "below_conduction_band_eV": 0.51}], "capture_of_a_carrier": {"charge_before": 1, "captures": "electron", "zero_phonon_line_eV": 3.11, "relaxation_energy_eV": 0.92, "mean_phonon_energy_meV": 94, "huang_rhys_factor": 9.7, "classical_barrier_to_nonradiative_capture_eV": 1.31, "emission_peak_if_radiative_eV": 2.19, "emission_width_at_300_K_eV": 0.71}}}, "DD-RSH-CAM": {"method": {"name": "DD-RSH-CAM supercell at one k-point, with the atoms relaxed from where r²SCAN left them after a search in PBEsol, and corrected for its size, with r²SCAN's changes of energy in a larger supercell of 156 atoms", "program": "Our DFT code, after the semilocal runs in VASP 6.6.1, with our own scripts for the search, the relaxations and the size correction", "known_error": "As it's run here, against 42 measured levels of 3d metals on a site (19 in Si or Ge), this method was 0.23 eV off on average, or 19% of the gap (89% at worst), where guessing mid-gap is 24% off. Any that it didn't find in the gap (7) count as at its edge. That missed our pass mark, since it often mistook the change from one guest to another. It gave no value for 3 more. As it's run here, 27 levels of 3d metals were 0.44 eV from measured ones on average, or 51% of their mean depth. We count that as a miss. Any that it didn't find in the gap (7) count as at its edge. It gave no value for 3 more, which may be the harder ones. The tests of the method as it's run here weren't blind: the calculation, and our rules for which values count, were refined after results on those cases had been seen, though nothing was fitted to them."}, "values": {"host_band_gap_eV": 6.4, "stable_charges": [1, 0, -1, -2], "transition_levels": [{"charges": "+1/0", "above_valence_band_eV": 2.49, "below_conduction_band_eV": 3.91}, {"charges": "0/-1", "above_valence_band_eV": 3.98, "below_conduction_band_eV": 2.41}, {"charges": "-1/-2", "above_valence_band_eV": 6.0, "below_conduction_band_eV": 0.39}], "capture_of_a_carrier": {"charge_before": 1, "captures": "electron", "zero_phonon_line_eV": 3.91, "relaxation_energy_eV": 1.07, "mean_phonon_energy_meV": 97, "huang_rhys_factor": 11.1, "classical_barrier_to_nonradiative_capture_eV": 1.87, "emission_peak_if_radiative_eV": 2.83, "emission_width_at_300_K_eV": 0.78}}}}, "agreement": "The functionals r²SCAN, HSE06 and DD-RSH-CAM agree that this defect can turn positive (a donor level) or negative (an acceptor level), but not on its charges: in r²SCAN it is stable at a charge of +3, +2, +1, 0, −1 and −2; in HSE06 at +2, +1, 0, −1 and −2; in DD-RSH-CAM at +1, 0, −1 and −2. A level counts here however deep it is, and needn't dope the crystal. Of the levels that can be compared, (+1/0) differs most: r²SCAN, HSE06 and DD-RSH-CAM put it 51%, 44% and 39% of the way up their gaps, and differ by 12% of the gap. These results aren't independent: the hybrids start from r²SCAN's structures and spins, or from each other's, and try no other charge, and r²SCAN takes HSE06's band edges.", "formation_energy_from_the_elements_in_mid_gap": {"about": "The guest comes from its element at 0 K, and any atom that it replaces returns to its own, so no compound limits their chemical potentials. The Fermi level is in the middle of HSE06's gap, and each method has its own lowest charge there. The elements have r²SCAN's structures and magnetic orders in each method, but for weak moments and moves worth under 0.05 eV, and any change that r²SCAN found in a larger supercell is added in each. Unless it's noted otherwise, the r²SCAN and rev-vdW-DF2 values are VASP's, shifted by our DFT code's difference from it on single points in r²SCAN. The HSE06 value comes from the same code and supercells as its levels, with no dispersion forces. The rev-vdW-DF2 value comes from single points in VASP on r²SCAN's structures and spins, at each charge within 0.5 eV of the lowest in r²SCAN. HSE06's and rev-vdW-DF2's formation energies haven't been checked against measurements. The charge in mid-gap is +1 in r²SCAN, 0 in HSE06, +1 in rev-vdW-DF2. HSE06's value rests on elemental Cr, and a hybrid is poorly suited to a magnetic metal.", "r²SCAN": {"program": "VASP, shifted towards our DFT code", "charge": 1, "energy_eV": 3.21}, "HSE06": {"program": "our DFT code", "charge": 0, "energy_eV": 3.09, "by_charge_with_fermi_level_at_valence_band_top_eV": {"+2": 0.46, "+1": 0.6, "0": 3.09, "−1": 6.66, "−2": 11.75}}, "rev-vdW-DF2": {"program": "VASP, shifted towards our DFT code", "charge": 1, "energy_eV": 3.37}, "agreement": {"on_the_sign": "they agree", "spread_eV": 0.28, "spread_as_percent_of_the_mean_size": 9}}, "explaining_quantities": {"about": "These are for the first supercell, and the charges that came out stable, except those whose energy is only an estimate. Each functional relaxes from the last one's structure, and stops once it's predicted to gain under 8 meV more (16 in r²SCAN, after its first step), so distances may be a few hundredths of an Å off its own minimum, or still the last one's. One k-point can split bonds that should be equal, by as much as 6% for a soft centre in a narrow gap, and so a splitting of that size doesn't show a real distortion. A guest's move off its site may be false too. Orbitals are Kohn–Sham ones at the supercell's one k-point, which misses the band edges, and count from that functional's own valence-band top with no correction for the cell's charge, so they aren't transition levels. The nearest atoms needn't all be bonded.", "host_band_edges_on_r²SCAN's_structure_with_the_mean_potentials_aligned": {"r²SCAN": {"valence_band_top_eV": 0.0, "conduction_band_bottom_eV": 4.91}, "HSE06": {"valence_band_top_eV": -0.65, "conduction_band_bottom_eV": 4.95}}, "host_static_permittivity_in_r²SCAN_principal_values": [7.8, 7.8, 9.2], "r²SCAN": {"moments_and_shares": "within VASP's atomic spheres", "nearest_atoms_of_the_replaced_atom_Å": {"N": [1.89, 1.89, 1.89, 1.9]}, "by_charge": {"+3": {"no_atom_moved_in_this_functional": true, "nearest_atoms_Å": {"N": [1.76, 1.76, 1.76, 1.77]}, "guest_off_its_site_Å": 0.01, "largest_move_of_a_host_atom_Å": 0.15, "the_cell's_moment_μB": 0, "highest_filled_orbital": {"eV": -0.36, "percent_on_the_guest": 1}, "lowest_empty_orbital": {"eV": 0.83, "percent_on_the_guest": 73}}, "+2": {"no_atom_moved_in_this_functional": true, "nearest_atoms_Å": {"N": [1.8, 1.81, 1.81, 1.82]}, "guest_off_its_site_Å": 0.03, "largest_move_of_a_host_atom_Å": 0.11, "the_cell's_moment_μB": 1, "moment_on_the_guest_μB": 1.01, "highest_filled_orbital": {"eV": 0.34, "percent_on_the_guest": 64}, "lowest_empty_orbital": {"eV": 0.82, "percent_on_the_guest": 72}}, "+1": {"nearest_atoms_Å": {"N": [1.87, 1.87, 1.88, 1.9]}, "guest_off_its_site_Å": 0.03, "largest_move_of_a_host_atom_Å": 0.04, "the_cell's_moment_μB": 2, "moment_on_the_guest_μB": 1.84, "highest_filled_orbital": {"eV": 0.51, "percent_on_the_guest": 68}, "lowest_empty_orbital": {"eV": 2.73, "percent_on_the_guest": 72}}, "0": {"nearest_atoms_Å": {"N": [1.96, 1.96, 1.98, 1.98]}, "guest_off_its_site_Å": 0.07, "largest_move_of_a_host_atom_Å": 0.13, "the_cell's_moment_μB": 3, "moment_on_the_guest_μB": 2.52, "highest_filled_orbital": {"eV": 2.23, "percent_on_the_guest": 71}, "lowest_empty_orbital": {"eV": 3.2, "percent_on_the_guest": 77}}, "-1": {"nearest_atoms_Å": {"N": [2.02, 2.06, 2.07, 2.08]}, "guest_off_its_site_Å": 0.02, "largest_move_of_a_host_atom_Å": 0.19, "the_cell's_moment_μB": 4, "moment_on_the_guest_μB": 3.12, "highest_filled_orbital": {"eV": 3.03, "percent_on_the_guest": 79}, "lowest_empty_orbital": {"eV": 3.87, "percent_on_the_guest": 82}}, "-2": {"nearest_atoms_Å": {"N": [2.1, 2.14, 2.14, 2.15]}, "guest_off_its_site_Å": 0.12, "largest_move_of_a_host_atom_Å": 0.32, "the_cell's_moment_μB": 5, "moment_on_the_guest_μB": 3.51, "highest_filled_orbital": {"eV": 3.75, "percent_on_the_guest": 82}, "lowest_empty_orbital": {"eV": 5.79, "percent_on_the_guest": 3}}}}, "HSE06": {"moments_and_shares": "Hirshfeld's and Voronoi's, in our DFT code", "nearest_atoms_of_the_replaced_atom_Å": {"N": [1.89, 1.89, 1.89, 1.9]}, "by_charge": {"+2": {"nearest_atoms_Å": {"N": [1.78, 1.8, 1.8, 1.8]}, "guest_off_its_site_Å": 0.02, "largest_move_of_a_host_atom_Å": 0.11, "the_cell's_moment_μB": 1, "moment_on_the_guest_μB": 1.01, "highest_filled_orbital": {"eV": -0.18, "percent_on_the_guest": 23}, "lowest_empty_orbital": {"eV": 1.99, "percent_on_the_guest": 62}}, "+1": {"nearest_atoms_Å": {"N": [1.86, 1.86, 1.86, 1.88]}, "guest_off_its_site_Å": 0.04, "largest_move_of_a_host_atom_Å": 0.06, "the_cell's_moment_μB": 2, "moment_on_the_guest_μB": 1.88, "highest_filled_orbital": {"eV": -0.03, "percent_on_the_guest": 34}, "lowest_empty_orbital": {"eV": 3.82, "percent_on_the_guest": 55}}, "0": {"nearest_atoms_Å": {"N": [1.95, 1.95, 1.97, 1.98]}, "guest_off_its_site_Å": 0.07, "largest_move_of_a_host_atom_Å": 0.13, "the_cell's_moment_μB": 3, "moment_on_the_guest_μB": 2.66, "highest_filled_orbital": {"eV": 1.7, "percent_on_the_guest": 49}, "lowest_empty_orbital": {"eV": 4.27, "percent_on_the_guest": 60}}, "-1": {"no_atom_moved_in_this_functional": true, "nearest_atoms_Å": {"N": [2.02, 2.06, 2.07, 2.08]}, "guest_off_its_site_Å": 0.02, "largest_move_of_a_host_atom_Å": 0.19, "the_cell's_moment_μB": 4, "moment_on_the_guest_μB": 3.4, "highest_filled_orbital": {"eV": 2.6, "percent_on_the_guest": 60}, "lowest_empty_orbital": {"eV": 5.22, "percent_on_the_guest": 63}}, "-2": {"nearest_atoms_Å": {"N": [2.11, 2.14, 2.15, 2.15]}, "guest_off_its_site_Å": 0.11, "largest_move_of_a_host_atom_Å": 0.32, "the_cell's_moment_μB": 5, "moment_on_the_guest_μB": 3.99, "highest_filled_orbital": {"eV": 3.6, "percent_on_the_guest": 67}, "lowest_empty_orbital": {"eV": 6.53, "percent_on_the_guest": 3}}}}, "DD-RSH-CAM": {"moments_and_shares": "Hirshfeld's and Voronoi's, in our DFT code", "nearest_atoms_of_the_replaced_atom_Å": {"N": [1.89, 1.89, 1.89, 1.9]}, "by_charge": {"+1": {"nearest_atoms_Å": {"N": [1.85, 1.85, 1.85, 1.88]}, "guest_off_its_site_Å": 0.03, "largest_move_of_a_host_atom_Å": 0.05, "the_cell's_moment_μB": 2, "moment_on_the_guest_μB": 1.99, "highest_filled_orbital": {"eV": -0.24, "percent_on_the_guest": 1}, "lowest_empty_orbital": {"eV": 4.96, "percent_on_the_guest": 54}}, "0": {"nearest_atoms_Å": {"N": [1.95, 1.95, 1.97, 1.99]}, "guest_off_its_site_Å": 0.07, "largest_move_of_a_host_atom_Å": 0.14, "the_cell's_moment_μB": 3, "moment_on_the_guest_μB": 2.74, "highest_filled_orbital": {"eV": 0.88, "percent_on_the_guest": 32}, "lowest_empty_orbital": {"eV": 5.66, "percent_on_the_guest": 60}}, "-1": {"nearest_atoms_Å": {"N": [2.04, 2.08, 2.09, 2.1]}, "guest_off_its_site_Å": 0.01, "largest_move_of_a_host_atom_Å": 0.21, "the_cell's_moment_μB": 4, "moment_on_the_guest_μB": 3.52, "highest_filled_orbital": {"eV": 2.02, "percent_on_the_guest": 51}, "lowest_empty_orbital": {"eV": 6.92, "percent_on_the_guest": 53}}, "-2": {"nearest_atoms_Å": {"N": [2.14, 2.16, 2.16, 2.17]}, "guest_off_its_site_Å": 0.09, "largest_move_of_a_host_atom_Å": 0.33, "the_cell's_moment_μB": 5, "moment_on_the_guest_μB": 4.14, "highest_filled_orbital": {"eV": 3.51, "percent_on_the_guest": 66}, "lowest_empty_orbital": {"eV": 7.41, "percent_on_the_guest": 2}}}}}, "structure": {"host": {"relaxed_in": "r²SCAN", "relaxed_by": "our DFT code", "cell": {"a": 3.107, "c": 4.979}, "sites": [["Al", "2b", "1/3", "2/3", 0], ["N", "2b", "1/3", "2/3", 0.3816]], "starting_structure": "a measured one from the Crystallography Open Database"}, "defect_in_r²SCAN": {"supercell_vectors_Å": [[7.768, 2.691, -4.979], [-1.554, 8.072, -4.979], [7.768, 2.691, 4.979]], "the_16_nearest_atoms_from_the_guest_by_charge_Å": {"+3": [["N", 1.45, -0.84, -0.54], ["N", 0.0, 0.0, 1.76], ["N", -1.45, -0.84, -0.54], ["N", 0.01, 1.68, -0.53], ["N", 0.0, 0.0, -3.08], ["Al", 1.55, -0.89, -2.56], ["Al", -1.55, -0.89, -2.55], ["Al", 0.0, 1.79, -2.56], ["Al", -1.62, -0.93, 2.52], ["Al", 1.62, -0.93, 2.52], ["Al", 0.0, 1.87, 2.52], ["Al", -3.16, 0.05, 0.04], ["Al", -1.62, 2.71, 0.04], ["Al", 1.54, -2.76, 0.04], ["Al", 3.16, 0.05, 0.04], ["Al", -1.55, -2.76, 0.04]], "+2": [["N", 0.0, 1.72, -0.52], ["N", 1.48, -0.88, -0.54], ["N", -1.49, -0.88, -0.55], ["N", 0.0, 0.0, 1.82], ["N", 0.0, 0.0, -3.06], ["Al", 0.0, 1.79, -2.52], ["Al", 1.55, -0.89, -2.52], ["Al", -1.55, -0.9, -2.52], ["Al", -1.59, -0.92, 2.51], ["Al", 1.59, -0.92, 2.52], ["Al", 0.0, 1.84, 2.52], ["Al", -3.14, 0.03, 0.04], ["Al", 3.14, 0.02, 0.04], ["Al", -1.6, 2.7, 0.05], ["Al", 1.61, 2.71, 0.05], ["Al", 1.55, -2.74, 0.05]], "+1": [["N", -1.55, -0.9, -0.56], ["N", 0.0, 1.79, -0.56], ["N", 1.55, -0.9, -0.56], ["N", 0.0, 0.0, 1.9], ["N", 0.0, 0.0, -3.05], ["Al", -1.55, -0.9, -2.5], ["Al", 1.56, -0.9, -2.49], ["Al", 0.0, 1.8, -2.5], ["Al", 0.0, 1.82, 2.52], ["Al", -1.58, -0.91, 2.52], ["Al", 1.58, -0.91, 2.52], ["Al", -1.58, 2.7, 0.04], ["Al", -3.13, 0.02, 0.04], ["Al", 3.13, 0.02, 0.04], ["Al", 1.55, -2.72, 0.04], ["Al", 1.58, 2.71, 0.04]], "0": [["N", -1.65, -0.9, -0.54], ["N", -0.05, 1.88, -0.54], ["N", 1.64, -0.95, -0.54], ["N", -0.02, 0.01, 1.98], ["N", -0.02, 0.01, -2.98], ["Al", 1.56, -0.9, -2.44], ["Al", -0.03, 1.82, -2.44], ["Al", -1.59, -0.89, -2.44], ["Al", 1.54, -0.89, 2.55], ["Al", 1.54, 2.71, 0.06], ["Al", -1.58, -2.69, 0.06], ["Al", 3.12, 0.01, 0.07], ["Al", 1.55, -2.71, 0.07], ["Al", -0.03, 1.81, 2.55], ["Al", -1.58, -0.89, 2.55], ["Al", -1.6, 2.72, 0.07]], "-1": [["N", -0.01, 0.02, 2.02], ["N", 1.7, -0.96, -0.63], ["N", -1.72, -0.95, -0.63], ["N", -0.02, 1.98, -0.63], ["N", -0.01, 0.02, -3.04], ["Al", 1.55, -0.88, 2.5], ["Al", 1.57, -0.89, -2.49], ["Al", -1.56, -0.88, 2.5], ["Al", -1.59, -0.89, -2.48], ["Al", -0.01, 1.81, 2.5], ["Al", -0.01, 1.84, -2.48], ["Al", 1.55, -2.68, 0.01], ["Al", -1.57, -2.67, 0.0], ["Al", 3.11, 0.02, 0.01], ["Al", 1.54, 2.72, 0.0], ["Al", -3.13, 0.02, 0.0]], "-2": [["N", 0.0, 0.02, 2.1], ["N", 1.72, -0.98, -0.81], ["N", -1.73, -0.97, -0.81], ["N", -0.01, 2.0, -0.8], ["Al", -1.56, -0.88, 2.39], ["Al", 1.56, -0.89, 2.39], ["Al", 0.0, 1.82, 2.39], ["Al", -1.55, -2.65, -0.12], ["Al", 1.54, -2.65, -0.12], ["Al", 3.08, 0.01, -0.12], ["Al", 1.53, 2.68, -0.12], ["Al", -3.1, 0.01, -0.13], ["Al", -1.55, 2.7, -0.13], ["Al", -1.56, -0.88, -2.62], ["Al", 1.55, -0.88, -2.63], ["Al", -0.01, 1.81, -2.62]]}}}, "notes": {"on all the methods": ["Charges from +3 to −3 were calculated, in a supercell of 64 atoms whose images lie 9.6 Å apart. There, at one mean-value k-point, away from Γ, VASP relaxed 64 defect structures with PBEsol, and then, with r²SCAN, the best at each charge that the defect held. A relaxation stops, often at its first step in the second functional, once it is predicted to gain under 4 meV more in the first or 8 meV in the second (16 after its first step), and that gain is counted. One that runs out of steps may have up to 50 meV left. The size correction (after Kumagai and Oba) uses a static permittivity of 7.8 to 9.2 by axis. Of the structures in PBEsol, 24 began from random distortions, at charges of +3, +2, +1, 0, −1 and −2. Where PBEsol left other forms near the best there, the lowest few were relaxed in r²SCAN too. Last, one in PBEsol began from the best structure of a nearby charge. That stage found no clearly lower state that is counted.", "Only the nearest neighbours are listed, so longer bonds may be left out.", "Every value leaves out spin–orbit coupling, which in r²SCAN hardly changes the host's gap.", "The host was relaxed with its symmetry kept. On a coarser k-mesh that both codes took, VASP's gap with the supercell's PAW files differs from our DFT code's in HSE06 by −0.013 eV (−0.2%), and in DD-RSH-CAM by −0.056 eV (−0.9%). The conduction-band bottom is set by our DFT code's gap, so depths below it from VASP's cells would change by as much against VASP's own.", "DD-RSH-CAM's share of exact exchange comes from the electronic permittivity in r²SCAN, and wasn't made self-consistent. Fitted to the screening in the random-phase approximation on r²SCAN's bands, its inverse range is 1.43 Å⁻¹.", "The search can still miss a lower structure. In 91 settled defects of a random sample, twelve further random starting structures at each charge that they held lowered the least energy at some Fermi level by over 0.1 eV in 11, in r²SCAN's first supercell. The median of those falls was 0.4 eV (17% of the gap), and the largest 1.9 eV. Counting unstable charges too, 27 of 424 states fell by over 0.1 eV. This record's values include no such further random structures.", "To scale any error here, 0.1 eV is 1.8% of this crystal's gap in HSE06. The tests and other runs of ours that the methods' notes cite mostly used earlier builds of the programs."], "on r²SCAN": ["Aligned by the mean electrostatic potential, HSE06's valence-band top lies 0.65 eV below r²SCAN's, and its conduction-band bottom 0.04 eV above r²SCAN's, whose gap is 4.91 eV with the supercell's settings. Unless it is said below, a deep level stays put while those edges move, so its depth changes by that edge's shift.", "With r²SCAN, VASP also relaxed the states that are stable or nearly so in a larger supercell, of 156 atoms whose images lie 12.3 Å apart, and corrected them likewise. That changed their energies by −0.16 eV at +3, −0.04 eV at +2, 0.00 eV at +1, +0.02 eV at 0, −0.01 eV at −1 and −0.03 eV at −2. The results include those changes, while the structures and the relaxation that follows a capture are the first cell's. Any other charge takes the change of the nearest one that was repeated. Counting from the valence-band top, the first cell alone gave (+3/+2) at 0.07 eV; (+2/+1) at 0.58 eV; (+1/0) at 2.86 eV; (0/−1) at 3.94 eV; (−1/−2) at 5.14 eV. A still larger cell might move (+3/+2) by up to as much again, either way.", "At a charge of +3, it has 4 N at 1.76 Å, where Al had 4 N at 1.89 Å. At a charge of +2, with one unpaired electron and 87% of the atoms' spin on one Cr, it has 4 N at 1.81 Å, where Al had 4 N at 1.89 Å. At a charge of +1, with two unpaired electrons and 94% of the atoms' spin on one Cr, it has 4 N at 1.88 Å, where Al had 4 N at 1.89 Å. At a charge of 0, with three unpaired electrons and 97% of the atoms' spin on one Cr, it has 4 N at 1.97 Å, where Al had 4 N at 1.89 Å. At a charge of −1, with four unpaired electrons and 96% of the atoms' spin on one Cr, it has 4 N at 2.02 to 2.08 Å, where Al had 4 N at 1.89 Å.", "At a charge of 0 the defect can capture a hole from the valence-band top, which frees 2.87 eV. The atoms then move, by 1.0 amu^½ Å in mass-weighted distance, and give 0.75 eV to phonons, so the emission peaks at 2.12 eV. Of that relaxation, 0.23 eV is the correction for the cell's size, mostly for the ions' polarisation beyond it. The motion and its forces are only those within the cell. By the forces that set off that motion, the phonons' mean energy is 82 meV, and so the Huang–Rhys factor is 9.2. That makes the band 0.59 eV wide at half its height in the cold, and 0.61 eV at 300 K. The two states' parabolas cross 1.5 eV up, which is the classical barrier to capture without light. Any error in HSE06's gap passes into these energies. Stiff modes rule the phonons' mean energy, so the Huang–Rhys factor is a lower bound. This isn't the light of a transition within Cr's own d or f shells, which wasn't calculated. In our tests of an earlier version of this method in GaN, emission peaks were 0.15 to 0.9 eV too low, or 4 to 26% of its gap.", "At a charge of +1 at least one starting structure didn't settle, or moved atoms too far out for this cell, and is left out. Where Cr has a partly filled d or f shell, its levels are less sure, since r²SCAN misplaces such a shell. That near the valence-band top, and at so high a charge, (+3/+2) may not lie in the gap at all, given the error of the correction for the cell's size.", "With the Fermi level at the valence-band top, the formation energy is 17.78 eV at a charge of −3. By these runs that charge is never stable, and in a larger cell the defect may not keep it.", "N₂ is taken as no richer than at 1000 K and 1 bar, and all else is at 0 K. With the Fermi level less than 1.10 eV above the valence-band top, or less than 0.20 eV below the conduction-band bottom, its energy is below zero, so it would form until it had pushed the Fermi level back.", "The size correction reaches 2.6 eV in the first supercell, so the energy at a charge of +3 is less sure. The level (+3/+2) lies inside r²SCAN's own valence band, and would leave the gap if it moved with that edge to HSE06's. The level (+2/+1) lies inside r²SCAN's own valence band, and would leave the gap if it moved with that edge to HSE06's. Its structure at a charge of −2 isn't described here, and may differ by bonds that are broken or made. HSE06 often makes so wide a gap too narrow, by a few tenths of an eV or, in the widest, by over 2 eV, so levels may lie further from one edge or both than is given, and one just inside the true gap may be missed. The edges' error also passes into the formation energies of charged states, and of those with a shallow or localised carrier.", "The chemical potentials rest on energies at 0 K in r²SCAN, by our DFT code, of the elements, the host and any competing phases, each relaxed within its symmetry and searched for lower magnetic states in small cells. Those phases were picked from lists of known and predicted crystals by earlier calculations and learned potentials' estimates, so one may have been missed. Unmeasured cells that seem to be only the host with a little of the guest weren't counted.", "The formation energy depends only on the difference between the two chemical potentials, and other pairs may give the same."], "on HSE06": ["Our DFT code then relaxed the perfect cell and seven of the defect's structures in HSE06, on the same lattice. The perfect cell's atoms hardly moved. The valence-band top and the gap of 5.60 eV are HSE06's by our DFT code for the crystal's own cell, whose atoms were relaxed likewise, but on a k-mesh and with its symmetry kept. That hardly changed the gap.", "At each structure's end our DFT code searched for a lower electronic state, with the net spin free. The atoms were held in that search, so it can miss a state that is lower only once they have moved. For the states that count it found none more than 0.03 eV lower.", "With r²SCAN, VASP also relaxed the states that are stable or nearly so in a larger supercell, of 156 atoms whose images lie 12.3 Å apart, and corrected them likewise. That changed their energies by −0.16 eV at +3, −0.04 eV at +2, 0.00 eV at +1, +0.02 eV at 0, −0.01 eV at −1 and −0.03 eV at −2. HSE06 wasn't run in that cell, and its energies at those charges are given the same changes. A still larger cell might move a level by up to as much again, either way. Any other charge takes the change of the nearest one that was repeated.", "As the Fermi level rises through the gap, the defect's charge goes from +2 to +1, then 0, then −1, then −2. (+2/+1) lies 0.14 eV above the valence-band top and 5.46 eV below the conduction-band bottom. (+1/0) lies 2.49 eV above the valence-band top and 3.11 eV below the conduction-band bottom. (0/−1) lies 3.57 eV above the valence-band top and 2.02 eV below the conduction-band bottom. (−1/−2) lies 5.09 eV above the valence-band top and 0.51 eV below the conduction-band bottom.", "Counting from the valence-band top, the study from r²SCAN's energies, in the same gap, has (+3/+2) at 0.18 eV; (+2/+1) at 0.63 eV; (+1/0) at 2.87 eV; (0/−1) at 3.91 eV; (−1/−2) at 5.11 eV.", "At a charge of +2, with one unpaired electron and 91% of the atoms' spin on one Cr, it has 4 N at 1.80 Å, where Al had 4 N at 1.89 Å. At a charge of +1, with two unpaired electrons and 93% of the atoms' spin on one Cr, it has 4 N at 1.86 to 1.88 Å, where Al had 4 N at 1.89 Å. At a charge of 0, with three unpaired electrons and 89% of the atoms' spin on one Cr, it has 4 N at 1.95 to 1.98 Å, where Al had 4 N at 1.89 Å. At a charge of −1, with four unpaired electrons and 85% of the atoms' spin on one Cr, it has 4 N at 2.02 to 2.08 Å, where Al had 4 N at 1.89 Å. At a charge of −2, with five unpaired electrons and 80% of the atoms' spin on one Cr, it has 4 N at 2.11 to 2.15 Å, where Al had 4 N at 1.89 Å.", "The defect's own relaxation in HSE06 gained 0.06 eV at +3, 0.01 eV at +2, 0.01 eV at +1, 0.01 eV at 0, 0.00 eV at −1, 0.01 eV at −2 and 0.01 eV at −3.", "At a charge of +1 the defect can capture an electron from the conduction-band bottom, which frees 3.11 eV. The atoms then move, by 1.0 amu^½ Å in mass-weighted distance, and give 0.92 eV to phonons, so the emission peaks at 2.19 eV. Of that relaxation, 0.25 eV is the correction for the cell's size, mostly for the ions' polarisation beyond it. The motion and its forces are only those within the cell. By the forces that set off that motion, the phonons' mean energy is 94 meV, and so the Huang–Rhys factor is 9.7. That makes the band 0.69 eV wide at half its height in the cold, and 0.71 eV at 300 K. The two states' parabolas cross 1.3 eV up, which is the classical barrier to capture without light. Any error in HSE06's gap passes into these energies. Stiff modes rule the phonons' mean energy, so the Huang–Rhys factor is a lower bound. This isn't the light of a transition within Cr's own d or f shells, which wasn't calculated. This hybrid's light, as it's calculated here, wasn't checked against measurement.", "At a charge of +1 at least one starting structure didn't settle, or moved atoms too far out for this cell, and is left out. Where Cr has a partly filled d or f shell, its levels are less sure, since its starting structures and spins come from semilocal functionals, and a hybrid too can misplace such a shell. That near the valence-band top, and at so high a charge, (+2/+1) may not lie in the gap at all, given the error of the correction for the cell's size.", "HSE06 often makes so wide a gap too narrow, by a few tenths of an eV or, in the widest, by over 2 eV, so levels may lie further from one edge or both than is given, and one just inside the true gap may be missed."], "on DD-RSH-CAM": ["Our DFT code then relaxed the perfect cell and seven of the defect's structures in DD-RSH-CAM, on the same lattice. The perfect cell's atoms hardly moved. The valence-band top and the gap of 6.40 eV are DD-RSH-CAM's by our DFT code for the crystal's own cell, whose atoms were relaxed likewise, but on a k-mesh and with its symmetry kept. That hardly changed the gap. DD-RSH-CAM's share of exact exchange falls from 100% at short range to 24% at long range, which is the inverse of the crystal's electronic permittivity, and is half way between at 0.3 Å.", "At each structure's end our DFT code searched for a lower electronic state, with the net spin free. The atoms were held in that search, so it can miss a state that is lower only once they have moved. For the states that count it found none more than 0.03 eV lower.", "With r²SCAN, VASP also relaxed the states that are stable or nearly so in a larger supercell, of 156 atoms whose images lie 12.3 Å apart, and corrected them likewise. That changed their energies by −0.16 eV at +3, −0.04 eV at +2, 0.00 eV at +1, +0.02 eV at 0, −0.01 eV at −1 and −0.03 eV at −2. DD-RSH-CAM wasn't run in that cell, and its energies at those charges are given the same changes. A still larger cell might move a level by up to as much again, either way. Any other charge takes the change of the nearest one that was repeated.", "As the Fermi level rises through the gap, the defect's charge goes from +1 to 0, then −1, then −2. (+1/0) lies 2.49 eV above the valence-band top and 3.91 eV below the conduction-band bottom. (0/−1) lies 3.98 eV above the valence-band top and 2.41 eV below the conduction-band bottom. (−1/−2) lies 6.00 eV above the valence-band top and 0.39 eV below the conduction-band bottom.", "Counting from the valence-band top, the study from r²SCAN's energies, in HSE06's gap of 5.6 eV, has (+3/+2) at 0.18 eV; (+2/+1) at 0.63 eV; (+1/0) at 2.87 eV; (0/−1) at 3.91 eV; (−1/−2) at 5.11 eV. That puts (+3/+2) 5.41 eV, (+2/+1) 4.97 eV, (+1/0) 2.72 eV, (0/−1) 1.68 eV and (−1/−2) 0.49 eV below HSE06's conduction-band bottom.", "At a charge of +1, with two unpaired electrons and 94% of the atoms' spin on one Cr, it has 4 N at 1.86 Å, where Al had 4 N at 1.89 Å. At a charge of 0, with three unpaired electrons and 91% of the atoms' spin on one Cr, it has 4 N at 1.95 to 1.99 Å, where Al had 4 N at 1.89 Å. At a charge of −1, with four unpaired electrons and 88% of the atoms' spin on one Cr, it has 4 N at 2.04 to 2.10 Å, where Al had 4 N at 1.89 Å. At a charge of −2, with five unpaired electrons and 83% of the atoms' spin on one Cr, it has 4 N at 2.14 to 2.17 Å, where Al had 4 N at 1.89 Å.", "The defect's own relaxation in DD-RSH-CAM gained 0.14 eV at +3, 0.03 eV at +2, 0.02 eV at +1, 0.01 eV at 0, 0.02 eV at −1, 0.03 eV at −2 and 0.05 eV at −3.", "At a charge of +1 the defect can capture an electron from the conduction-band bottom, which frees 3.91 eV. The atoms then move, by 1.1 amu^½ Å in mass-weighted distance, and give 1.07 eV to phonons, so the emission peaks at 2.83 eV. Of that relaxation, 0.26 eV is the correction for the cell's size, mostly for the ions' polarisation beyond it. The motion and its forces are only those within the cell. By the forces that set off that motion, the phonons' mean energy is 97 meV, and so the Huang–Rhys factor is 11. That makes the band 0.76 eV wide at half its height in the cold, and 0.78 eV at 300 K. The two states' parabolas cross 1.9 eV up, which is the classical barrier to capture without light. Any error in DD-RSH-CAM's gap passes into these energies. Stiff modes rule the phonons' mean energy, so the Huang–Rhys factor is a lower bound. This isn't the light of a transition within Cr's own d or f shells, which wasn't calculated. This hybrid's light, as it's calculated here, wasn't checked against measurement.", "At a charge of +1 at least one starting structure didn't settle, or moved atoms too far out for this cell, and is left out. Where Cr has a partly filled d or f shell, its levels are less sure, since its starting structures and spins come from semilocal functionals, and a hybrid too can misplace such a shell."]}, "run_times": ["HSE06 single point, with a search for lower states, in our DFT code (64 atoms): 76 s on 8 vCPUs (AMD EPYC).", "HSE06 relaxation, with a search for lower states, in our DFT code (64 atoms): 37 s on 8 vCPUs (AMD EPYC).", "HSE06 band edges of the host in our DFT code, 2 runs (4 atoms): 5 to 7 s each on 16 vCPUs (AMD EPYC, Intel Xeon).", "HSE06 relaxation of the host's own cell in our DFT code (4 atoms): 16 s on 8 vCPUs (Intel Xeon).", "HSE06 relaxation, with a search for lower states, in our DFT code, 7 runs (64 atoms): 12 to 19 s each on one H200.", "DD-RSH-CAM single point, with a search for lower states, in our DFT code (64 atoms): 127 s on 8 vCPUs (AMD EPYC).", "DD-RSH-CAM relaxation, with a search for lower states, in our DFT code (64 atoms): 60 s on 8 vCPUs (AMD EPYC).", "DD-RSH-CAM band edges of the host in our DFT code (4 atoms): 6 s on 16 vCPUs (AMD EPYC).", "DD-RSH-CAM relaxation of the host's own cell in our DFT code (4 atoms): 20 s on 8 vCPUs (Intel Xeon).", "DD-RSH-CAM relaxation, with a search for lower states, in our DFT code, 7 runs (64 atoms): 23 to 38 s each on one H200.", "HSE06 single point, with a search for lower states, in our DFT code (64 atoms): 15 s on one H200.", "DD-RSH-CAM single point, with a search for lower states, in our DFT code (64 atoms): 30 s on one H200.", "HSE06 single point of a reference in our DFT code, 2 runs (1 to 2 atoms): 12 to 151 s each on 8 vCPUs (AMD EPYC, Intel Xeon).", "r²SCAN single point, with a search for lower states, in our DFT code, 7 runs (64 atoms): 32 to 119 s each on 8 vCPUs (AMD EPYC, Intel Xeon).", "r²SCAN single point of a reference in our DFT code, 2 runs (1 to 2 atoms): 3 to 21 s each on 8 vCPUs (AMD EPYC, Intel Xeon).", "G₀W₀ of the host in our DFT code (4 atoms): 4 s on 16 vCPUs (AMD EPYC).", "G₀W₀ of a doped supercell in our DFT code (64 atoms): 30 s on 16 vCPUs (AMD EPYC)."]}